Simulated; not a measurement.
{"material": "amorphous SiO₂/largely crystalline HfO₂ with an oxide layer of 75% U and 25% Be", "family": "dipole layers between amorphous silica and largely crystalline hafnia", "design": {"dopant": "Be", "codopant": "U", "share": 75}, "added_cations_1e14_per_cm2": {"Be": 1.81, "U": 5.44}, "method": "Learned potentials made this structure. NEP89 quenched the two films, and PET-MAD relaxed them, and then, with every mass set to 25 u, melted the middle of the stack at 5000 K, held it at 3200 K for 4.5 ps, cooled it to 1400 K in 9 ps and then to 100 K, and relaxed it. r²SCAN at 500 eV (PAW, Γ point, dipole correction) then relaxed it for up to 12 steps, towards 0.12 eV/Å. Atoms tagged 0 stayed where the potentials put them, and those tagged 2 moved as one body. The undoped stacks' and crystalline oxides' values were calculated beforehand in the DFT code, with the same PAW files. A threshold shift is the vacuum step of a blank, which is the same stack with a layer of HfO₂, less this stack's.", "check_against_measurements": "This method missed its check: for six elements, differences between mean shifts were 0.32 V off, where 0.25 was allowed and predicting no change gives 0.44. That supports a large change's direction, and not its size. The other quantities are unchecked. No measured shift was compared for Be. No measured shift was compared for U.", "limits": "There is no silicon channel, gate metal or fixed charge, and the layer was put at the interface by hand. The potentials have no explicit long-range electrostatics. PET-MAD's energies favour large dipoles more than r²SCAN's do, so it probably exaggerates differences between layers. The slab's free faces can set its gap. The melt's height is fixed by an assumed volume for each oxide, which the added thickness mostly repeats.", "note": "This is one small glass. Its step scatters from glass to glass by 0.6 to 1.2 V, depending on the layer, so only the mean of many is a prediction. A state's shares are as the DFT code divides it among the atoms, and another division would give other shares.", "zero_of_the_shifts": "The blank only adds HfO₂ to HfO₂, which should shift nothing, yet its vacuum step lies 0.26 ± 0.05 V from that of the stack with no layer, for an unknown cause. So the zero of these shifts is unsure by about that much, and those from the blank were mostly more negative than the measured ones. This layer's mean shift is negative from the blank and positive from the stack with no layer, so the calculation doesn't show which way it moves a threshold.", "threshold_shift_of_all_cells_V": {"mean": -0.044, "standard_error": 0.062, "cells": 123, "mean_from_the_stack_with_no_layer": 0.228}, "r2SCAN": {"vacuum_step_hafnia_less_silica_eV": -2.051, "slab_gap_eV": 1.546, "highest_filled_state_shares": {"O": 0.72, "Si": 0.02, "Hf": 0.0, "Be": 0.0, "U": 0.26}, "lowest_empty_state_shares": {"O": 0.15, "Si": 0.0, "Hf": 0.01, "Be": 0.0, "U": 0.84}, "threshold_shift_V": 0.19, "largest_force_left_eV_per_angstrom": 0.116, "dopants": {"Be": {"effective_coordination_number": 3.36, "oxygen_bond_angstrom": 1.584, "share_of_its_oxygens_on_Si": 1.0, "share_of_its_oxygens_on_Hf": 0.2}, "U": {"effective_coordination_number": 3.91, "oxygen_bond_angstrom": 1.961, "share_of_its_oxygens_on_Si": 0.17, "share_of_its_oxygens_on_Hf": 0.46}}, "Si_O_Si_bridges": 42, "oxygens_on_one_Si": 12, "O_O_bonds": 0}, "structure_from_the_learned_potentials": {"cell_angstrom": [10.5, 10.5, 30.0], "elements": "O O O O Si O Si O O O O O Si O O Si Si Si O Si Si O O O Si O Si O O Si O O O Si O O O O O Si Si O O Si O O O O O Si Si O O O O O O Si Si O Si O O O Si Si O O Si O O Si O Hf Hf O O O O O O O O O O O O Hf O O Hf Hf O O O Hf Hf O O Hf O Hf Hf O Hf Hf Hf Hf O O Hf O Hf O O O O O O O O O O Hf O O O O Hf Hf Hf Hf O O O O Hf O Hf O O Hf O O Be O O O U Be O U O O U O O U O O O O O O O O O O O U O U", "tags": "0100111100100001010001101111000100100000111011001000101111110001101011012121122222111221122212221112111211211122221211112111212221121222222121111111111111111111111111111111", "positions_angstrom": [[7.958, 3.794, 7.832], [6.253, 8.558, 10.176], [5.118, 6.359, 5.532], [9.864, 5.05, 6.281], [2.893, 9.706, 9.769], [0.846, 2.785, 10.008], [3.385, 3.714, 11.2], [8.612, 5.274, 16.168], [9.252, 0.925, 7.984], [0.346, 1.408, 5.85], [4.849, 4.003, 11.788], [6.62, 9.999, 7.846], [1.799, 3.466, 8.794], [5.679, 4.941, 7.621], [5.818, 0.955, 5.673], [1.402, 8.125, 11.724], [1.825, 1.175, 6.528], [2.845, 2.886, 13.916], [1.164, 7.209, 6.739], [4.845, 2.131, 6.224], [5.746, 4.946, 5.988], [6.429, 3.836, 9.874], [7.546, 4.077, 12.198], [1.703, 10.051, 6.534], [0.923, 1.24, 10.584], [1.931, 6.964, 12.812], [6.948, 7.569, 11.253], [6.118, 6.183, 11.348], [5.318, 7.782, 7.862], [0.31, 5.913, 7.313], [3.46, 8.271, 6.187], [2.27, 4.467, 13.965], [8.858, 8.914, 9.012], [5.643, 9.071, 8.795], [2.762, 8.705, 11.056], [2.117, 8.838, 8.612], [7.311, 4.863, 5.523], [4.976, 3.59, 5.472], [1.847, 2.175, 7.816], [2.095, 8.552, 7.014], [9.521, 7.548, 9.635], [7.186, 3.055, 14.677], [8.289, 0.666, 10.442], [9.296, 1.217, 6.354], [9.787, 3.096, 14.106], [3.253, 3.534, 9.574], [4.357, 10.012, 9.113], [9.771, 6.56, 8.338], [8.4, 7.065, 10.7], [6.4, 3.652, 8.305], [5.002, 7.804, 6.262], [8.697, 2.614, 5.778], [0.385, 7.654, 10.548], [8.28, 0.032, 5.804], [1.72, 9.51, 19.019], [5.576, 5.825, 15.222], [2.403, 4.984, 11.381], [9.154, 10.5, 9.279], [1.341, 0.549, 15.524], [10.493, 10.364, 14.837], [6.719, 10.214, 6.209], [3.318, 1.574, 5.95], [5.481, 2.404, 7.734], [0.213, 0.044, 9.737], [7.518, 9.56, 13.699], [8.514, 4.124, 6.336], [2.444, 0.658, 10.372], [6.064, 8.851, 5.584], [6.306, 4.558, 11.316], [2.398, 9.779, 15.373], [1.253, 4.799, 8.045], [1.584, 5.342, 12.716], [6.17, 2.484, 22.704], [8.608, 9.529, 20.373], [7.635, 2.481, 24.097], [5.667, 3.878, 17.014], [10.02, 4.251, 20.892], [0.917, 5.984, 22.708], [0.917, 9.488, 22.704], [0.92, 2.487, 22.714], [8.893, 9.497, 22.507], [3.681, 7.738, 24.463], [7.476, 7.725, 20.532], [2.231, 0.781, 20.668], [0.736, 9.086, 12.832], [6.487, 4.229, 24.526], [3.644, 9.498, 22.508], [0.759, 0.853, 19.121], [6.429, 0.176, 14.173], [3.679, 4.236, 24.474], [5.057, 7.732, 22.998], [7.64, 5.981, 24.096], [6.036, 7.786, 16.987], [1.242, 7.737, 24.516], [8.895, 2.485, 22.515], [5.051, 0.734, 22.996], [8.609, 2.488, 20.386], [7.158, 5.984, 18.676], [0.024, 5.174, 12.523], [10.301, 0.737, 22.999], [2.211, 4.28, 20.718], [5.939, 7.708, 19.148], [3.213, 9.476, 20.432], [6.492, 7.732, 24.522], [3.358, 5.981, 20.368], [5.974, 4.222, 19.063], [7.64, 9.486, 24.093], [3.292, 2.514, 20.447], [7.145, 2.405, 18.809], [4.758, 0.705, 20.86], [2.389, 5.984, 24.093], [6.167, 9.483, 22.708], [2.388, 2.485, 24.102], [8.927, 4.236, 24.47], [7.06, 9.53, 18.884], [1.236, 0.734, 24.526], [4.655, 5.944, 18.76], [7.504, 4.252, 20.494], [1.926, 5.973, 18.823], [7.459, 0.744, 20.653], [8.926, 0.733, 24.472], [10.012, 7.854, 20.672], [4.778, 4.257, 20.797], [8.6, 5.995, 20.325], [6.484, 0.734, 24.522], [0.083, 1.11, 12.01], [3.678, 0.737, 24.47], [1.239, 4.238, 24.528], [10.304, 7.737, 22.995], [9.256, 9.87, 16.624], [0.788, 7.65, 19.004], [10.303, 4.234, 23.002], [1.929, 2.557, 18.906], [8.894, 5.987, 22.511], [8.932, 7.738, 24.464], [3.647, 5.982, 22.51], [2.388, 9.489, 24.092], [3.644, 2.489, 22.516], [5.052, 4.23, 23.002], [9.96, 5.897, 18.878], [6.168, 5.98, 22.711], [0.759, 4.244, 19.265], [4.76, 7.662, 20.828], [7.988, 6.206, 13.854], [10.349, 10.34, 13.188], [4.682, 2.417, 18.993], [8.152, 8.85, 15.04], [9.938, 2.597, 18.918], [4.112, 5.059, 16.081], [9.002, 0.784, 11.746], [9.633, 9.998, 18.686], [1.396, 7.984, 15.066], [2.223, 7.681, 20.599], [8.746, 10.36, 12.951], [8.887, 4.608, 13.819], [7.878, 0.772, 16.554], [0.204, 6.596, 14.861], [6.212, 1.822, 15.595], [2.857, 2.577, 12.3], [2.996, 6.857, 15.641], [10.02, 0.751, 20.857], [2.726, 4.259, 16.877], [4.257, 2.958, 14.712], [5.198, 0.84, 16.852], [0.634, 8.293, 16.956], [0.695, 0.744, 16.988], [6.979, 8.433, 12.638], [8.671, 7.999, 17.355], [1.898, 1.813, 14.695], [7.503, 6.76, 16.323], [4.59, 9.458, 18.936], [5.919, 0.712, 19.034]]}, "structure_after_r2SCAN": {"cell_angstrom": [10.5, 10.5, 30.0], "elements": "O O O O Si O Si O O O O O Si O O Si Si Si O Si Si O O O Si O Si O O Si O O O Si O O O O O Si Si O O Si O O O O O Si Si O O O O O O Si Si O Si O O O Si Si O O Si O O Si O Hf Hf O O O O O O O O O O O O Hf O O Hf Hf O O O Hf Hf O O Hf O Hf Hf O Hf Hf Hf Hf O O Hf O Hf O O O O O O O O O O Hf O O O O Hf Hf Hf Hf O O O O Hf O Hf O O Hf O O Be O O O U Be O U O O U O O U O O O O O O O O O O O U O U", "tags": "0100111100100001010001101111000100100000111011001000101111110001101011012121122222111221122212221112111211211122221211112111212221121222222121111111111111111111111111111111", "positions_angstrom": [[7.958, 3.794, 7.832], [6.252, 8.56, 10.161], [5.118, 6.359, 5.532], [9.864, 5.05, 6.281], [2.886, 9.73, 9.753], [0.822, 2.808, 9.991], [3.371, 3.773, 11.176], [8.315, 5.484, 16.098], [9.252, 0.925, 7.984], [0.346, 1.408, 5.85], [4.834, 4.006, 11.786], [6.62, 9.999, 7.846], [1.799, 3.466, 8.794], [5.679, 4.941, 7.621], [5.818, 0.955, 5.673], [1.347, 8.18, 11.666], [1.825, 1.175, 6.528], [2.699, 2.961, 13.843], [1.164, 7.209, 6.739], [4.845, 2.131, 6.224], [5.746, 4.946, 5.988], [6.427, 3.825, 9.877], [7.55, 4.116, 12.186], [1.703, 10.051, 6.534], [0.887, 1.266, 10.561], [1.832, 7.035, 12.79], [6.914, 7.569, 11.239], [6.085, 6.184, 11.32], [5.318, 7.782, 7.862], [0.31, 5.913, 7.313], [3.46, 8.271, 6.187], [2.167, 4.556, 13.909], [8.858, 8.914, 9.012], [5.643, 9.071, 8.795], [2.728, 8.756, 11.061], [2.117, 8.838, 8.612], [7.311, 4.863, 5.523], [4.976, 3.59, 5.472], [1.847, 2.175, 7.816], [2.095, 8.552, 7.014], [9.494, 7.541, 9.622], [7.075, 3.213, 14.589], [8.218, 0.71, 10.369], [9.296, 1.217, 6.354], [9.763, 3.31, 14.254], [3.248, 3.561, 9.566], [4.357, 10.012, 9.113], [9.771, 6.56, 8.338], [8.383, 7.087, 10.716], [6.4, 3.652, 8.305], [5.002, 7.804, 6.262], [8.697, 2.614, 5.778], [0.37, 7.646, 10.506], [8.28, 0.032, 5.804], [1.263, 9.727, 18.834], [5.27, 6.01, 14.975], [2.417, 5.07, 11.352], [9.122, 10.501, 9.265], [1.118, 0.684, 15.437], [10.328, 10.445, 14.7], [6.719, 10.214, 6.209], [3.318, 1.574, 5.95], [5.481, 2.404, 7.734], [0.172, 0.044, 9.764], [7.346, 9.689, 13.563], [8.514, 4.124, 6.336], [2.41, 0.685, 10.343], [6.064, 8.851, 5.584], [6.29, 4.563, 11.302], [2.181, 9.916, 15.372], [1.253, 4.799, 8.045], [1.511, 5.418, 12.63], [5.642, 2.726, 22.495], [8.126, 9.746, 20.167], [7.107, 2.724, 23.888], [5.425, 4.126, 16.836], [9.516, 4.469, 20.683], [0.389, 6.226, 22.498], [0.39, 9.731, 22.495], [0.392, 2.729, 22.505], [8.365, 9.739, 22.297], [3.153, 7.98, 24.254], [6.971, 7.964, 20.321], [1.75, 1.018, 20.471], [0.616, 9.15, 12.736], [5.96, 4.472, 24.317], [3.116, 9.74, 22.298], [0.309, 1.088, 18.952], [6.266, 0.328, 13.998], [3.152, 4.478, 24.265], [4.529, 7.974, 22.788], [7.112, 6.223, 23.887], [5.65, 7.965, 16.769], [0.715, 7.979, 24.307], [8.368, 2.727, 22.306], [4.523, 0.976, 22.787], [8.145, 2.716, 20.178], [6.72, 6.218, 18.474], [-0.039, 5.202, 12.438], [9.774, 0.979, 22.79], [1.712, 4.521, 20.521], [5.475, 7.943, 18.917], [2.725, 9.686, 20.225], [5.965, 7.974, 24.313], [2.879, 6.208, 20.136], [5.528, 4.451, 18.873], [7.112, 9.728, 23.884], [2.816, 2.762, 20.232], [6.696, 2.598, 18.608], [4.251, 0.956, 20.655], [1.862, 6.226, 23.884], [5.639, 9.726, 22.498], [1.86, 2.728, 23.892], [8.399, 4.478, 24.261], [6.606, 9.772, 18.661], [0.708, 0.976, 24.316], [4.217, 6.16, 18.535], [7.017, 4.476, 20.29], [1.467, 6.194, 18.589], [6.951, 0.962, 20.458], [8.399, 0.976, 24.262], [9.506, 8.087, 20.484], [4.272, 4.483, 20.579], [8.118, 6.231, 20.13], [5.956, 0.976, 24.313], [-0.002, 1.183, 11.971], [3.15, 0.979, 24.261], [0.711, 4.48, 24.319], [9.777, 7.979, 22.785], [9.005, 9.991, 16.465], [0.306, 7.863, 18.819], [9.776, 4.476, 22.793], [1.468, 2.801, 18.705], [8.366, 6.229, 22.301], [8.404, 7.98, 24.254], [3.119, 6.224, 22.301], [1.861, 9.731, 23.882], [3.117, 2.731, 22.306], [4.524, 4.473, 22.792], [9.504, 6.129, 18.723], [5.64, 6.222, 22.502], [0.286, 4.477, 19.07], [4.252, 7.902, 20.588], [7.825, 6.307, 13.763], [10.219, 10.417, 13.06], [4.216, 2.642, 18.761], [7.93, 8.974, 14.939], [9.476, 2.822, 18.715], [3.847, 5.208, 15.867], [8.902, 0.893, 11.669], [9.219, 10.192, 18.515], [1.162, 8.153, 14.942], [1.716, 7.889, 20.401], [8.613, 10.446, 12.855], [8.821, 4.76, 13.816], [7.708, 0.984, 16.313], [-0.002, 6.734, 14.733], [6.058, 1.973, 15.442], [2.761, 2.646, 12.245], [2.685, 7.034, 15.599], [9.511, 0.993, 20.652], [2.52, 4.38, 16.716], [4.115, 3.058, 14.624], [4.978, 0.994, 16.655], [0.218, 8.494, 16.762], [0.366, 0.928, 16.84], [6.854, 8.486, 12.588], [8.28, 8.162, 17.279], [1.736, 1.921, 14.625], [7.159, 6.952, 16.155], [4.129, 9.71, 18.735], [5.438, 0.938, 18.876]]}, "run_times": ["melt and quench of 2 cells with the learned potential PET-MAD, 64 runs (172 atoms): 2,895 to 4,950 s each on 4 vCPUs (AMD EPYC, Intel Xeon).", "r²SCAN relaxation, 128 runs (172 atoms): 465 to 4,455 s each on 16 vCPUs (AMD EPYC, Intel Xeon).", "HSE06 single point, 4 runs (172 atoms): 569 to 924 s each on 16 vCPUs (AMD EPYC)."]}